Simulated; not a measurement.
{"formula": "Bi2Se3", "space_group": "Pnma", "property": "point defect", "of": {"defect": "O on Se's site", "site": ["Se", "4c", 0.2161, 0.25, 0.3027]}, "method": {"name": "r²SCAN+rVV10 supercell at one k-point, searched from several starting structures in PBEsol, corrected for its size, and set against HSE06's band edges", "program": "VASP 6.6.1, with our DFT code for the band edges and the permittivity, and pydefect 0.10.1 for the correction", "known_error": "This sort of defect wasn't checked systematically, but donors' levels deeper than 0.1 eV were 0.4 eV from measured ones on average, and anion vacancies' 0.6 eV; formation energies were 0.5 eV off for Schottky and Frenkel pairs, nearly all in halides, and a like calculation of neutral oxygen vacancies was 0.8 eV off."}, "notes": ["Charges from +2 to −2 were calculated, in a supercell of 60 atoms whose images lie 11.5 Å apart. There, at one mean-value k-point, away from Γ, VASP relaxed 16 defect structures with PBEsol, and then, with r²SCAN+rVV10, the best at each charge that the defect held. A relaxation stops, often at its first step in the second functional, once it is predicted to gain under 4 meV more in the first or 8 meV in the second, and that gain is counted. One that runs out of steps may have up to 50 meV left. The size correction (after Kumagai and Oba) uses a static permittivity of 19 to 109 by axis. Of three sites it is on the one that is lowest at a charge of 0, by 0.18 and 0.28 eV in PBEsol. Its other charges were started only there, and on another site its levels may differ.", "An electron that might trap itself beside it wasn't sought. Only the nearest neighbours are listed, so longer bonds may be left out.", "The remaining notes are on the crystal's structure and ground state.", "A real form can lie above another if it is made at high pressure or temperature. DFT can also misrank two forms, as r²SCAN puts rutile above anatase, and hcp Co above bcc.", "Without spin–orbit coupling, the gap in r²SCAN+rVV10 of a compound of Pb, Bi or Po can be far wider than the real one, as it is in PbTe and Bi₂Te₃.", "With spin–orbit coupling a gap in r²SCAN+rVV10 is usually too narrow, so it needn't be nearer the real one than the gap without."], "caution": "The crystal's structure or ground state is in some doubt; see the notes after the results.", "values": {"host_band_gap_eV": 1.53, "stable_charges": [2, 0], "transition_levels": [{"charges": "+2/0", "above_valence_band_eV": 0.54, "below_conduction_band_eV": 0.99}], "formation_energy_with_fermi_level_at_valence_band_top_eV": {"+2": -0.39, "+1": 0.73, "0": 0.68}, "formation_energy_with_fermi_level_in_mid_gap_eV": 0.68, "growth_for_these_energies": {"favours_the_defect": "most", "chemical_potentials_from_elements_at_0_K_eV": {"O": -1.72, "Se": 0.0}, "in_equilibrium_with": ["solid Bi₂O₂Se from the Materials Project"]}}, "structure": {"cell": {"a": 11.963, "b": 4.121, "c": 11.541}, "sites": [["Bi", "4c", 0.0147, 0.25, 0.171], ["Bi", "4c", 0.3449, 0.25, 0.9614], ["Se", "4c", 0.0534, 0.25, 0.633], ["Se", "4c", 0.2161, 0.25, 0.3027], ["Se", "4c", 0.3745, 0.25, 0.5531]], "relaxed_in": "r²SCAN+rVV10", "starting_structure": "a measured one from the Crystallography Open Database"}, "ground_state": {"method": "r²SCAN+rVV10", "program": "our DFT code", "energy_above_hull_meV_per_atom": 11, "magnetic_order": "none"}, "notes_on_the_results": {"notes": ["Aligned by the mean electrostatic potential, HSE06's valence-band top lies 0.19 eV below r²SCAN+rVV10's, and its conduction-band bottom 0.08 eV above r²SCAN+rVV10's, whose gap is 1.26 eV with the supercell's settings. These values leave out spin–orbit coupling, which narrows the ground state's gap by 0.48 eV. Unless it is said below, a deep level stays put while those edges move, so its depth changes by that edge's shift.", "The level (+2/0) takes more than one electron at once (negative U), and there the charge +1 lies 0.58 eV higher.", "At a charge of 0, it has 3 Bi at 2.29 Å and 1 Se at 3.51 Å, where Se had 3 Bi at 2.85 Å and 1 Se at 3.46 Å, and lies 0.8 Å off the site. At a charge of +2, it has 3 Bi at 2.23 to 2.27 Å and 1 Se at 3.36 Å, where Se had 3 Bi at 2.85 Å and 1 Se at 3.46 Å, and lies 0.9 Å off the site, and 2 Se atoms have moved 0.7 to 0.9 Å off their sites.", "O₂ is taken as no richer than at 1000 K and 1 bar, and all else is at 0 K. With the Fermi level less than 0.19 eV above the valence-band top its energy is below zero, so it would form until it had pushed the Fermi level back.", "The remaining notes are on the crystal's structure and ground state.", "The crystal lies 11 meV per atom above another structure of this formula, a measured one (COD 9011965) in space group R-3m.", "The ground state's band edges weren't searched for again with spin–orbit coupling, so its gap with that may be too wide."]}, "run_times": {"this_property": ["Our DFT code, r²SCAN single point (20 atoms, 20 k-points): 21 s on 4 vCPUs (AMD EPYC).", "Our DFT code, r²SCAN single point (20 atoms, 84 k-points): 16 s on 16 vCPUs (AMD EPYC).", "Our DFT code, r²SCAN single point with band energies, 4 runs (20 atoms, 20 k-points): from 13 s (bands at 22 k-points) to 20 s (bands at 55 k-points) on 16 vCPUs (AMD EPYC), summing to 68 s.", "Our DFT code, r²SCAN single point with band energies (20 atoms, 32 k-points, bands at 4 k-points): 22 s on 4 vCPUs (AMD EPYC).", "Our DFT code, HSE06 single point with band energies (20 atoms, 32 k-points, bands at 5 k-points): 4.8 min on 32 vCPUs (AMD EPYC).", "Our DFT code, r²SCAN DFPT Γ-point phonons, permittivity and Born charges with their ground state (20 atoms, 40 k-points, further k-points of its own for the field's response): 4.8 min on 16 vCPUs (AMD EPYC).", "pydefect, finite-size charge corrections, 15 runs: 2 to 3 s each on 4 vCPUs, summing to 33 s.", "Its runs, timed or not, include those on the perfect crystal, and any on an element, but not those behind its hull of competing phases."]}}